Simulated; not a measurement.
{"formula": "SrLaMnSnO6", "space_group": "P1", "property": "infrared spectrum", "method": {"name": "r²SCAN+U (U = 1.7 eV on Mn), from the harmonic vibrations at Γ and the Born charges, with those charges from Berry phases, and with the electronic permittivity in HSE06", "program": "dft", "known_error": "In our tests of r²SCAN on 200 measured infrared and Raman lines of 41 crystals, half of the frequencies were within 1.6% and nine in ten within 7%, soft ones worst, but no intensity was compared with a measurement; none of those tests was on a magnet."}, "notes": ["In our tests HSE06's electronic permittivity was 5% below the measured one in MnO, and 7 to 25% below PBEsol+U's in four oxides.", "By symmetry, the optical modes are 57A, seen in both Raman and infrared spectra.", "Only a few kinds of bond are examined in naming a mode's motion, so it may also stretch others.", "The lines are at their harmonic, transverse frequencies. Stability away from Γ wasn't calculated. Intensities are areas, averaged over directions and for a mole of the formula as it's written. A relative one has the largest as 100. Only the main shares of the kinetic energy are given.", "The values leave out spin–orbit coupling.", "The remaining notes are on the crystal's structure and ground state.", "In our tests on oxides, the gap in r²SCAN with a U missed measured ones by 0.5 eV on average, and was about as often too wide as too narrow.", "r²SCAN+U can choose the wrong magnetic order, or give one to a crystal that really has none.", "With a U, an order of the d orbitals can distort a crystal far more than it really does."], "caution": "Some of these results are doubtful; see the notes after them.", "values": {"infrared_active_lines": 57, "strongest_line_cm-1": 271, "its_intensity_km_per_mol": 898, "total_intensity_km_per_mol": 8774, "highest_polar_longitudinal_frequency_cm-1": 720, "lines": [{"frequency_cm-1": 84, "symmetry": "A", "relative_intensity": 1, "raman_active": true, "kinetic_energy": "La 58%, O 18%, Sr 18%"}, {"frequency_cm-1": 89, "symmetry": "A", "relative_intensity": 1, "raman_active": true, "kinetic_energy": "La 52%, Sr 26%"}, {"frequency_cm-1": 98, "symmetry": "A", "relative_intensity": 0, "raman_active": true, "kinetic_energy": "La 50%, Sr 32%"}, {"frequency_cm-1": 105, "symmetry": "A", "relative_intensity": 1, "raman_active": true, "kinetic_energy": "Sr 47%, La 29%"}, {"frequency_cm-1": 114, "symmetry": "A", "relative_intensity": 1, "raman_active": true, "kinetic_energy": "Sr 67%, La 20%"}, {"frequency_cm-1": 125, "symmetry": "A", "relative_intensity": 5, "raman_active": true, "kinetic_energy": "Sr 37%, La 37%, O 22%"}, {"frequency_cm-1": 136, "symmetry": "A", "relative_intensity": 7, "raman_active": true, "kinetic_energy": "La 48%, O 33%"}, {"frequency_cm-1": 142, "symmetry": "A", "relative_intensity": 17, "raman_active": true, "kinetic_energy": "O 46%, La 24%"}, {"frequency_cm-1": 147, "symmetry": "A", "relative_intensity": 9, "raman_active": true, "kinetic_energy": "La 54%, Sr 23%"}, {"frequency_cm-1": 149, "symmetry": "A", "relative_intensity": 19, "raman_active": true, "kinetic_energy": "O 31%, Sn 29%, Sr 20%"}, {"frequency_cm-1": 152, "symmetry": "A", "relative_intensity": 12, "raman_active": true, "kinetic_energy": "Sr 36%, O 25%, La 18%"}, {"frequency_cm-1": 155, "symmetry": "A", "relative_intensity": 5, "raman_active": true, "kinetic_energy": "Sn 33%, Sr 31%, Mn 21%"}, {"frequency_cm-1": 157, "symmetry": "A", "relative_intensity": 10, "raman_active": true, "kinetic_energy": "O 39%, Sn 20%, Sr 20%"}, {"frequency_cm-1": 166, "symmetry": "A", "relative_intensity": 20, "raman_active": true, "kinetic_energy": "Sr 29%, O 28%, Sn 19%"}, {"frequency_cm-1": 167, "symmetry": "A", "relative_intensity": 2, "raman_active": true, "kinetic_energy": "O 30%, Sr 24%, Sn 22%"}, {"frequency_cm-1": 173, "symmetry": "A", "relative_intensity": 6, "raman_active": true, "kinetic_energy": "Sn 45%, O 18%"}, {"frequency_cm-1": 174, "symmetry": "A", "relative_intensity": 0, "raman_active": true, "kinetic_energy": "O 46%, Sr 28%"}, {"frequency_cm-1": 187, "symmetry": "A", "relative_intensity": 0, "raman_active": true, "kinetic_energy": "O 59%, Sr 26%"}, {"frequency_cm-1": 217, "symmetry": "A", "relative_intensity": 6, "raman_active": true, "kinetic_energy": "Mn 39%, O 32%"}, {"frequency_cm-1": 228, "symmetry": "A", "relative_intensity": 21, "raman_active": true, "kinetic_energy": "Mn 54%, O 28%"}, {"frequency_cm-1": 235, "symmetry": "A", "relative_intensity": 2, "raman_active": true, "kinetic_energy": "O 75%, Mn 16%"}, {"frequency_cm-1": 251, "symmetry": "A", "relative_intensity": 6, "raman_active": true, "kinetic_energy": "O 69%, Mn 22%"}, {"frequency_cm-1": 252, "symmetry": "A", "relative_intensity": 4, "raman_active": true, "kinetic_energy": "O 90%"}, {"frequency_cm-1": 257, "symmetry": "A", "relative_intensity": 17, "raman_active": true, "kinetic_energy": "O 52%, Sn 24%, Mn 22%"}, {"frequency_cm-1": 264, "symmetry": "A", "relative_intensity": 79, "raman_active": true, "kinetic_energy": "O 57%, Sn 35%"}, {"frequency_cm-1": 271, "symmetry": "A", "relative_intensity": 100, "raman_active": true, "kinetic_energy": "O 69%, Sn 23%"}, {"frequency_cm-1": 275, "symmetry": "A", "relative_intensity": 3, "raman_active": true, "kinetic_energy": "O 51%, Mn 19%, Sn 17%"}, {"frequency_cm-1": 276, "symmetry": "A", "relative_intensity": 21, "raman_active": true, "kinetic_energy": "O 90%"}, {"frequency_cm-1": 284, "symmetry": "A", "relative_intensity": 5, "raman_active": true, "kinetic_energy": "O 91%"}, {"frequency_cm-1": 293, "symmetry": "A", "relative_intensity": 56, "raman_active": true, "kinetic_energy": "O 60%, Sn 21%, Mn 17%"}, {"frequency_cm-1": 303, "symmetry": "A", "relative_intensity": 37, "raman_active": true, "kinetic_energy": "O 60%, Mn 23%, Sn 15%"}, {"frequency_cm-1": 311, "symmetry": "A", "relative_intensity": 29, "raman_active": true, "kinetic_energy": "O 77%, Mn 15%"}, {"frequency_cm-1": 313, "symmetry": "A", "relative_intensity": 9, "raman_active": true, "kinetic_energy": "O 54%, Mn 28%, Sn 16%"}, {"frequency_cm-1": 316, "symmetry": "A", "relative_intensity": 1, "raman_active": true, "kinetic_energy": "O 94%"}, {"frequency_cm-1": 337, "symmetry": "A", "relative_intensity": 15, "raman_active": true, "kinetic_energy": "O 91%"}, {"frequency_cm-1": 342, "symmetry": "A", "relative_intensity": 16, "raman_active": true, "kinetic_energy": "O 72%, Mn 19%"}, {"frequency_cm-1": 370, "symmetry": "A", "relative_intensity": 50, "raman_active": true, "kinetic_energy": "O 51%, Mn 42%"}, {"frequency_cm-1": 376, "symmetry": "A", "relative_intensity": 72, "raman_active": true, "kinetic_energy": "O 54%, Mn 38%"}, {"frequency_cm-1": 382, "symmetry": "A", "relative_intensity": 4, "raman_active": true, "kinetic_energy": "O 96%"}, {"frequency_cm-1": 390, "symmetry": "A", "relative_intensity": 2, "raman_active": true, "kinetic_energy": "O 94%"}, {"frequency_cm-1": 391, "symmetry": "A", "relative_intensity": 3, "raman_active": true, "kinetic_energy": "O 96%"}, {"frequency_cm-1": 411, "symmetry": "A", "relative_intensity": 8, "raman_active": true, "kinetic_energy": "O 69%, Mn 22%"}, {"frequency_cm-1": 421, "symmetry": "A", "relative_intensity": 1, "raman_active": true, "kinetic_energy": "O 98%"}, {"frequency_cm-1": 440, "symmetry": "A", "relative_intensity": 1, "raman_active": true, "kinetic_energy": "O 92%"}, {"frequency_cm-1": 463, "symmetry": "A", "relative_intensity": 0, "raman_active": true, "kinetic_energy": "O 99%", "motion": "stretches Sn–O and Mn–O"}, {"frequency_cm-1": 472, "symmetry": "A", "relative_intensity": 0, "raman_active": true, "kinetic_energy": "O 99%", "motion": "stretches Sn–O and Mn–O"}, {"frequency_cm-1": 477, "symmetry": "A", "relative_intensity": 2, "raman_active": true, "kinetic_energy": "O 91%", "motion": "stretches Sn–O and Mn–O"}, {"frequency_cm-1": 489, "symmetry": "A", "relative_intensity": 0, "raman_active": true, "kinetic_energy": "O 94%", "motion": "stretches Sn–O"}, {"frequency_cm-1": 563, "symmetry": "A", "relative_intensity": 3, "raman_active": true, "kinetic_energy": "O 89%", "motion": "stretches Sn–O and Mn–O"}, {"frequency_cm-1": 572, "symmetry": "A", "relative_intensity": 67, "raman_active": true, "kinetic_energy": "O 90%", "motion": "stretches Sn–O and Mn–O"}, {"frequency_cm-1": 581, "symmetry": "A", "relative_intensity": 4, "raman_active": true, "kinetic_energy": "O 91%", "motion": "stretches Mn–O and Sn–O"}, {"frequency_cm-1": 589, "symmetry": "A", "relative_intensity": 72, "raman_active": true, "kinetic_energy": "O 91%", "motion": "stretches Mn–O and Sn–O"}, {"frequency_cm-1": 590, "symmetry": "A", "relative_intensity": 46, "raman_active": true, "kinetic_energy": "O 90%", "motion": "stretches Mn–O and Sn–O"}, {"frequency_cm-1": 594, "symmetry": "A", "relative_intensity": 92, "raman_active": true, "kinetic_energy": "O 92%", "motion": "stretches Sn–O and Mn–O"}, {"frequency_cm-1": 656, "symmetry": "A", "relative_intensity": 0, "raman_active": true, "kinetic_energy": "O 99%", "motion": "stretches Sn–O and Mn–O"}, {"frequency_cm-1": 665, "symmetry": "A", "relative_intensity": 0, "raman_active": true, "kinetic_energy": "O 100%", "motion": "stretches Sn–O and Mn–O"}, {"frequency_cm-1": 703, "symmetry": "A", "relative_intensity": 1, "raman_active": true, "kinetic_energy": "O 100%", "motion": "stretches Sn–O and Mn–O"}]}, "structure": {"cell": {"a": 5.713, "b": 5.761, "c": 7.825, "alpha": 89.38, "beta": 89.6, "gamma": 86.27}, "sites": [["Sr", "1a", 0, 0, 0], ["Sr", "1a", 0.4937, 0.5571, 0.5018], ["La", "1a", 0.007, 0.0736, 0.5006], ["La", "1a", 0.5118, 0.4932, 0.0029], ["Mn", "1a", 0.0031, 0.5335, 0.2507], ["Mn", "1a", 0.5003, 0.0294, 0.752], ["Sn", "1a", 0.5024, 0.0269, 0.2519], ["Sn", "1a", 0.9996, 0.536, 0.7509], ["O", "1a", 0.0853, 0.547, 0.0091], ["O", "1a", 0.1976, 0.8096, 0.7095], ["O", "1a", 0.2226, 0.8342, 0.2926], ["O", "1a", 0.2753, 0.3218, 0.289], ["O", "1a", 0.284, 0.2998, 0.7089], ["O", "1a", 0.4324, 0.0579, 0.9928], ["O", "1a", 0.5854, 0.0141, 0.5105], ["O", "1a", 0.7011, 0.7521, 0.7968], ["O", "1a", 0.7178, 0.7298, 0.2085], ["O", "1a", 0.7686, 0.2383, 0.2153], ["O", "1a", 0.7869, 0.2708, 0.7899], ["O", "1a", 0.9311, 0.5114, 0.4916]], "relaxed_in": "r²SCAN+U (U = 1.7 eV on Mn)", "starting_structure": "a calculated one from the Alexandria database"}, "ground_state": {"method": "r²SCAN+U", "program": "dft", "energy_above_hull_meV_per_atom": 33, "magnetic_order": "ferromagnetic"}, "notes_on_the_results": {"notes": ["The second strongest line, at 594 cm⁻¹, is 92% as strong as the strongest, so a small error could make them change places.", "The Born charges, as means over directions and each element's atoms, are 2.52 for Sr, 4.24 for La, 3.40 for Mn, 4.48 for Sn and −2.44 for O. A line's dipole needn't follow from the mean Born charges, since their principal values run from −3.57 to −1.50 for O.", "The remaining notes are on the crystal's structure and ground state.", "The crystal's relaxation began in space group Pc with 20 atoms in the primitive cell, and didn't keep that symmetry.", "The gap depends on the magnetic order: on the k-points of the final runs in r²SCAN+U, an order with opposed spins at +3.6 meV per Mn has a gap about 0.6 eV wider than the given order's."]}, "run_times": {"this_property": ["r²SCAN+U finite-difference Γ-point phonons with their ground state (20 atoms, 96 k-points, spin-polarised): 32 min on 16 vCPUs (AMD EPYC).", "r²SCAN+U single point with Berry-phase polarisation, 121 runs (20 atoms, 245 k-points, spin-polarised): 45 to 86 s each on 16 vCPUs (AMD EPYC), summing to 2.4 h.", "HSE06 single point (20 atoms, 36 k-points, spin-polarised): 10 min on 16 vCPUs (AMD EPYC).", "HSE06 DFPT permittivity and Born charges with their ground state (20 atoms, 36 k-points, further k-points of its own for the field's response, spin-polarised): 11 min on 32 vCPUs (AMD EPYC).", "Together these used 55 vCPU-hours."]}}